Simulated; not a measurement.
{"formula": "CaUSbO2", "space_group": "I4mm", "property": "Bader charges", "method": {"name": "r²SCAN, with Bader's analysis of the density", "program": "our DFT code", "known_error": "In our tests on over 100 crystals, our DFT code's and VASP's mean charges of an element differed by 0.01 e in the median, and by about 0.3 e at most, in perchlorates, where our DFT code's match a calculation with all the electrons."}, "notes": ["Sites are numbered by element in the order of the structure's list, and are given only where an element's atoms differ by 0.05 e or more.", "A range is over the atoms of one site, which the magnetic order or its distortion makes unlike.", "A Bader charge is not an oxidation state: in a salt it's usually smaller, and in an alloy it also counts how the atoms share the space.", "Our own script averages the atoms' charges, and gives any maximum of the density on a bond between two like atoms of a non-metal or metalloid to those atoms.", "Electrons between the atoms, as in an electride, count as an atom's unless the density has a maximum there.", "The values leave out spin–orbit coupling.", "The remaining notes are on the crystal's structure and ground state.", "A partly filled 5f shell has several states in r²SCAN, and a calculation can end in one that is up to 0.1 eV per atom above the lowest, with another gap and another ranking of the magnetic orders. In our tests, r²SCAN's volumes for metals with moments on uranium ran from 4% too small to 7% too large.", "DFT can miss strong correlation in the 5f bands of uranium, so the real states at the Fermi level may be quite different.", "Without a U, r²SCAN can turn an insulating oxide or halide with moments into a metal.", "r²SCAN can give a metal moments that are too large, or that the real one lacks, and can choose the wrong order."], "caution": "The crystal's structure or ground state is in some doubt; see the notes after the results.", "structure": {"cell": {"a": 3.884, "c": 13.111}, "sites": [["Ca", "2a", 0, 0, 0], ["U", "2a", 0, 0, 0.322], ["Sb", "2a", 0, 0, 0.6606], ["O", "4b", 0, 0.5, 0.3986]], "relaxed_in": "r²SCAN", "starting_structure": "a calculated one from the Alexandria database"}, "values": {"mean_charges_e": {"Ca": 1.53, "U": 2.3, "Sb": -1.22, "O": -1.31}, "charges_of_unlike_sites_e": {"Sb": {"from": -1.24, "to": -1.19}}, "mean_basin_volumes_Å3": {"Ca": 13.0, "U": 19.0, "Sb": 41.3, "O": 12.8}}, "ground_state": {"method": "r²SCAN", "program": "our DFT code", "energy_above_hull_meV_per_atom": 31, "magnetic_order": "antiferromagnetic", "kind_of_order_is_decided_in_this_method": false}, "notes_on_the_results": {"notes": ["The remaining notes are on the crystal's structure and ground state.", "The ground state's moments on uranium are the spins alone, without the orbital moments that spin–orbit coupling brings. The real moments on uranium, and their order, may be quite different, and in many such metals they vanish.", "The magnetic order is undecided, since the lowest states are too close to rank with confidence.", "In its magnetic order, a distortion shifts atoms by up to 0.02 Å, which is averaged out in the structure that is given.", "Spin–orbit coupling takes the ground state's density of states at the Fermi level from 0.30 to 0.37 per eV per atom."]}, "run_times": {"this_property": ["Our DFT code, r²SCAN single point with Bader charges (20 atoms, 400 k-points, spin-polarised): 29 min on 16 vCPUs (Intel Xeon)."]}}